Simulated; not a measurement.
{"formula": "NaSrPd4", "space_group": "F-43m", "property": "orbital make-up of the electronic states", "method": {"name": "r²SCAN, with Löwdin's projections of the states", "program": "our DFT code", "known_error": "In our tests on 61 crystals, our DFT code and VASP agreed within 0.05 eV on a centre and 1 point on a share nine times in ten, but another choice of orbitals often changes a share by 10 to 60% of itself, and typically moves a centre by 0.1 eV, or by 0.3 for an early metal's d and 0.7 for a metal's p."}, "notes": ["Our DFT code projects the states on free atoms' orbitals, made orthogonal by Löwdin's method, and our own script averages over energy, so counts and shares are approximate.", "A shell's centre is the mean energy of the middle 80% of its filled states, over all its element's atoms, and its marks are the means around their 10% and 90% points. Its count includes its share of the bonds, so a formally empty shell has one too.", "Energies are from the Fermi level, and states are counted down to −12 eV. A shell may have gaps between its marks, so its centre is a mean and needn't be a level. Weight in a distant band can pull a mark far out, and the centre too.", "Densities of states are of both spins, and are converged to about 5%, except beside narrow peaks and in dips. Those at the Fermi level are averaged over about 0.1 eV, so beside a steep edge they take in its tail.", "The rest of the states lies in shells that aren't named, such as most elements' outer s, or in no orbital, as between the atoms. Most metals' empty p shells aren't projected on, so their neighbours' counts and shares take in part of that weight.", "The empty d shell of Sr is projected on for the shares, and not for the counts.", "The d shell of Sr is wide enough to take in part of the neighbours' states, so its weight at the Fermi level can be too high."], "values": {"filled_shells": {"Pd 4d": {"electrons_per_atom": 9.5, "centre_eV": -2.42, "lower_mark_eV": -3.9, "upper_mark_eV": -1.0}}, "states_at_the_fermi_level_per_eV_per_atom": 0.42, "mean_states_per_eV_per_atom_in_ranges_from_the_fermi_level": {"−1.5 to 0 eV": 1.27, "−0.3 to 0 eV": 0.47, "0 to 0.3 eV": 0.38, "0 to 1.5 eV": 0.31}, "shares_at_the_fermi_level_percent": {"Pd 4d": 82, "Sr 4d": 6, "the rest": 13}, "states_at_the_fermi_level_per_eV_per_atom_of_its_element": {"Sr 4d": 0.15, "Pd 4d": 0.51}}, "structure": {"cell": {"a": 7.695}, "sites": [["Na", "4a", 0, 0, 0], ["Sr", "4c", 0.25, 0.25, 0.25], ["Pd", "16e", 0.6253, 0.6253, 0.6253]], "relaxed_in": "r²SCAN", "starting_structure": "a calculated one from the Open Quantum Materials Database"}, "ground_state": {"method": "r²SCAN", "program": "our DFT code", "energy_above_hull_meV_per_atom": 0, "magnetic_order": "none"}, "notes_on_the_results": {"notes": ["Within 1.5 eV of the Fermi level the density of states, per eV and atom and averaged over about 0.1 eV, is highest (3.82) at −1.35 eV. It stays above half of that from −1.68 to −1.23 eV, which reaches beyond those 1.5 eV. Within 1.5 eV of the Fermi level it is lowest (0.21) at the upper end of that range."]}, "run_times": {"this_property": ["Our DFT code, r²SCAN single point with density of states, 2 runs (6 atoms, 8×8×8 k-mesh, 15×15×15 k-mesh for the density of states): 51 to 52 s each on 4 vCPUs (Intel Xeon).", "Of these, the runs added for the analysis of the shells (methods run: r²SCAN) used 3.4 vCPU-minutes.", "Of these, the runs added for the analysis of the Fermi level (methods run: r²SCAN) used 3.5 vCPU-minutes.", "A calculation may also rest on runs that weren't added for it."]}}